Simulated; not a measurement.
{"formula": "CsLi2ICl2", "space_group": "P2_1/m", "property": "orbital make-up of the electronic states", "method": {"name": "r²SCAN+rVV10, with Löwdin's projections of the states", "program": "our DFT code", "known_error": "In our tests on 61 crystals, our DFT code and VASP agreed within 0.05 eV on a centre and 1 point on a share nine times in ten, but another choice of orbitals often changes a share by 10 to 60% of itself, and typically moves a centre by 0.1 eV, or by 0.3 for an early metal's d and 0.7 for a metal's p."}, "notes": ["Our DFT code projects the states on free atoms' orbitals, made orthogonal by Löwdin's method, and our own script averages over energy, so counts and shares are approximate.", "A shell's centre is the mean energy of the middle 80% of its filled states, over all its element's atoms, and its marks are the means around their 10% and 90% points. Its count includes its share of the bonds, so a formally empty shell has one too.", "Energies are from the valence-band top, and states are counted down to −17 eV. A shell may have gaps between its marks, so its centre is a mean and needn't be a level. Weight in a distant band can pull a mark far out, and the centre too.", "The shares of the highest filled and the lowest empty state are means over any states that are degenerate with them. Those within 0.3 eV can differ, since a flatter band nearby can outweigh that state.", "The empty d shell of Cs isn't projected on, so the other atoms' shares take in part of that weight.", "These states are calculated without spin–orbit coupling, which would split Cs 5p and I 5p.", "The remaining notes are on the crystal's structure and ground state.", "The gap of a halide in r²SCAN+rVV10 is typically 25 to 35% too narrow, by our tests.", "With spin–orbit coupling a gap in r²SCAN+rVV10 is usually too narrow, so it needn't be nearer the real one than the gap without."], "caution": "Some of these results are doubtful; see the notes after them.", "values": {"filled_shells": {"Cs 5p": {"electrons_per_atom": 6.0, "centre_eV": -6.32, "lower_mark_eV": -6.4, "upper_mark_eV": -6.3}, "I 5p": {"electrons_per_atom": 5.7, "centre_eV": -0.7, "lower_mark_eV": -1.8, "upper_mark_eV": -0.2}, "Cl 3p": {"electrons_per_atom": 5.8, "centre_eV": -1.23, "lower_mark_eV": -1.8, "upper_mark_eV": -0.5}}, "shares_within_0.3_eV_of_the_valence_band_top_percent": {"I 5p": 76, "Cl 3p": 23, "the rest": 2}, "shares_within_0.3_eV_of_the_conduction_band_bottom_percent": {"I 5p": 2, "Cl 3p": 1, "the rest": 97}, "shares_of_the_highest_filled_state_percent": {"I 5p": 73, "Cl 3p": 25, "the rest": 1}, "shares_of_the_lowest_empty_state_percent": {"I 5p": 1, "the rest": 99}}, "structure": {"cell": {"a": 7.544, "b": 5.995, "c": 8.269, "beta": 105.97}, "sites": [["Cs", "2e", 0.1568, 0.25, 0.328], ["Li", "4f", 0.3549, 0.001, 0.8007], ["I", "2e", 0.6779, 0.25, 0.9221], ["Cl", "2e", 0.12, 0.25, 0.7366], ["Cl", "2e", 0.6393, 0.25, 0.4026]], "relaxed_in": "r²SCAN+rVV10", "starting_structure": "a calculated one from the Alexandria database"}, "ground_state": {"method": "r²SCAN+rVV10", "program": "our DFT code", "energy_above_hull_meV_per_atom": 79, "magnetic_order": "none"}, "notes_on_the_results": {"notes": ["The highest energy at which Cs 5p holds most of the states is −6.25 eV, and the next band begins 4.15 eV above that.", "The rest of the states lies in shells that aren't named, such as most elements' outer s, or in no orbital, as between the atoms. At the conduction-band bottom it is so large that the named shells are a poor description. Most metals' empty p shells aren't projected on, so their neighbours' counts and shares take in part of that weight."]}, "run_times": {"this_property": ["Our DFT code, r²SCAN+rVV10 single point with density of states (12 atoms, 80 k-points, 560-point k-mesh for the density of states): 39 s on 16 vCPUs (Intel Xeon)."]}}